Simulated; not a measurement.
{"series": "XPS lines: A vacancy of O, in a stack of amorphous Al₂O₃ between TiN(001) electrodes with 5.2 more O per nm², by its depth", "what_changes": "its depth. The atom with the hole differs too, as each member says", "about": "These values are gathered from the members' own records, and the series may have further members that aren't given here. A pair of members is compared in the methods that have both. The methods disagree on it if two put it in opposite orders, each by more than any stated margin, and it's otherwise too close to tell if one is within that margin. Signs are counted likewise. A percentage is null where the mean size is within the margin. Agreement between methods doesn't show that they're right.", "quantities": [{"quantity": "the change that the defect makes in an atom's Al 2p binding energy, in eV", "methods_and_checks": ["XPS binding energies by ΔSCF in VASP 6.6.1, with plane waves to 420 eV and PAW potentials, in the meta-GGA r²SCAN, the meta-GGA LAK and the GGA PBEsol, each self-consistent. A binding energy is the total energy with one core electron taken from one atom, less the ground state's, with the atoms held. The valence electrons relax about the hole. The hole is spherical and has no spin, and the other core electrons are frozen, so there are no multiplets, spin–orbit splittings, satellites or widths. The structures were relaxed beforehand in our DFT code's r²SCAN. The runs have the one k-point (¼, ¼, 0), 0.2 eV of Gaussian smearing and no spin. The electron goes to the Fermi level, so the cell stays neutral. The hole's periodic images are removed by this study's own model of a Gaussian charge between grounded plates, with the oxide's calculated optical permittivity. The metal's electrons screen the hole, partly on its own atom, whose gain is counted in the bands within about 1 eV of the Fermi level. Holes are made only in the metal and within about 5.5 Å of it, since in so small a cell a further one and its images can pull the oxide's conduction band down to the Fermi level. The defect has the lowest form that a search found near its site, from starts that were built by rule or proposed by learned potentials. It's named as it was built, and its bonds show what it became. Only a few of the added and near atoms have a hole. Most near ones were picked for a bond to an added atom or for the largest change of their potential in our DFT code, so they aren't typical. The Fermi level sets its charge. Its own images are removed by that model too, with the static permittivity and a charge that is fitted to the far atoms' levels. Each binding energy is calculated as a difference from the same line in a gas, and put on an absolute scale by the measured Al 2p at 79.33 eV in Al(C₅H₇O₂)₃ (as given in Schaaf, Lawrence Berkeley Laboratory preprint LBL-4176, 1975, on an old scale that is probably about 0.2 eV low). A shift uses no measured value. Against measurements, this study's HSE06 values (r²SCAN's at metals) were off on average by 0.32 eV (28.4%) in 55 shifts of atoms at interfaces or defects (with the right sign in 50 of the 51 of 0.3 eV or more), 0.33 eV (12.1%) in 16 shifts between layers (with the right sign in 16 of the 16 of 0.3 eV or more) and 0.42 eV (42% of a typical shift of 1 eV) in 38 lines counted from another element's or from a metal's Fermi level. Our marks are 25% with nine right signs in ten for each of the first two groups, and 0.5 eV for the third. By those, the first misses. Without GeO₂'s values, whose miss led us to change Ge's PAW file, the first group was 0.29 eV (26.6%) off, and the first misses. 49 more measured values have no calculated one. A measured peak's assignment to a bonding is itself often inferred, and some were measured on another shell, as Ga's and Ge's 3d. As a test of the frozen core, HSE06's shifts between gas molecules were set against all-electron ΔSCF in PySCF: Al 2p was, on average over 2 shifts, 0.15 eV (12%) off. Each value is one atom's, in one small model, and atoms of one bonding differ by a few tenths of an eV in a glass. The core is frozen but for the hole."], "members": [{"member": "a vacancy of O (built at O302), 1.9 Å into the amorphous Al₂O₃ from the electrode's outer plane at interface 1: Al277, 2.8 Å from the defect's centre, with bonds to four O", "r²SCAN": 0.63, "LAK": 0.66, "PBEsol": 0.56}, {"member": "a vacancy of O (built at O150), 3.9 Å into the amorphous Al₂O₃ from the electrode's outer plane at interface 1: Al224, 2.2 Å from the defect's centre, with bonds to five O", "r²SCAN": 0.36, "LAK": 0.35, "PBEsol": 0.33}, {"member": "a vacancy of O (built at O200), 3.8 Å into the amorphous Al₂O₃ from the electrode's outer plane at interface 2: Al184, 2.7 Å from the defect's centre, with bonds to four O", "r²SCAN": 0.62, "LAK": 0.62, "PBEsol": 0.53}, {"member": "a vacancy of O (built at O311), 2.1 Å into the amorphous Al₂O₃ from the electrode's outer plane at interface 2: Al291, 2.1 Å from the defect's centre, with bonds to four O", "r²SCAN": 0.97, "LAK": 0.95, "PBEsol": 0.88}], "agreement": {"margin": 0.1, "all methods": {"on_each_member's_sign": {"agree": 4, "disagree": 0}, "on_each_pair's_order": {"agree": 5, "disagree": 0, "too_close_to_tell": 1}}, "LAK against r²SCAN": {"on_each_member's_sign": {"agree": 4, "disagree": 0}, "on_each_pair's_order": {"agree": 5, "disagree": 0, "too_close_to_tell": 1}, "mean_difference": 0.0, "mean_absolute_difference_as_percent_of_the_mean_size": 2.3, "mean_absolute_difference_in_changes_between_members_as_percent_of_their_mean_size": 8.7}, "PBEsol against r²SCAN": {"on_each_member's_sign": {"agree": 4, "disagree": 0}, "on_each_pair's_order": {"agree": 5, "disagree": 0, "too_close_to_tell": 1}, "mean_difference": -0.07, "mean_absolute_difference_as_percent_of_the_mean_size": 10.9, "mean_absolute_difference_in_changes_between_members_as_percent_of_their_mean_size": 10.9}}}, {"quantity": "the change that the defect makes in an atom's O 1s binding energy, in eV", "methods_and_checks": ["XPS binding energies by ΔSCF in VASP 6.6.1, with plane waves to 420 eV and PAW potentials, in the meta-GGA r²SCAN, the meta-GGA LAK and the GGA PBEsol, each self-consistent. A binding energy is the total energy with one core electron taken from one atom, less the ground state's, with the atoms held. The valence electrons relax about the hole. The hole is spherical and has no spin, and the other core electrons are frozen, so there are no multiplets, spin–orbit splittings, satellites or widths. The structures were relaxed beforehand in our DFT code's r²SCAN. The runs have the one k-point (¼, ¼, 0), 0.2 eV of Gaussian smearing and no spin. The electron goes to the Fermi level, so the cell stays neutral. The hole's periodic images are removed by this study's own model of a Gaussian charge between grounded plates, with the oxide's calculated optical permittivity. The metal's electrons screen the hole, partly on its own atom, whose gain is counted in the bands within about 1 eV of the Fermi level. Holes are made only in the metal and within about 5.5 Å of it, since in so small a cell a further one and its images can pull the oxide's conduction band down to the Fermi level. The defect has the lowest form that a search found near its site, from starts that were built by rule or proposed by learned potentials. It's named as it was built, and its bonds show what it became. Only a few of the added and near atoms have a hole. Most near ones were picked for a bond to an added atom or for the largest change of their potential in our DFT code, so they aren't typical. The Fermi level sets its charge. Its own images are removed by that model too, with the static permittivity and a charge that is fitted to the far atoms' levels. Each binding energy is calculated as a difference from the same line in a gas, and put on an absolute scale by the measured O 1s at 539.9 eV in H₂O (as given in Huang, J. Chem. Theory Comput., 20, 7990, 2024). A shift uses no measured value. Against measurements, this study's HSE06 values (r²SCAN's at metals) were off on average by 0.32 eV (28.4%) in 55 shifts of atoms at interfaces or defects (with the right sign in 50 of the 51 of 0.3 eV or more), 0.33 eV (12.1%) in 16 shifts between layers (with the right sign in 16 of the 16 of 0.3 eV or more) and 0.42 eV (42% of a typical shift of 1 eV) in 38 lines counted from another element's or from a metal's Fermi level. Our marks are 25% with nine right signs in ten for each of the first two groups, and 0.5 eV for the third. By those, the first misses. Without GeO₂'s values, whose miss led us to change Ge's PAW file, the first group was 0.29 eV (26.6%) off, and the first misses. 49 more measured values have no calculated one. A measured peak's assignment to a bonding is itself often inferred, and some were measured on another shell, as Ga's and Ge's 3d. Of the shifts in the first two groups, O's 12 were 0.50 eV (32.1%) off. As a test of the frozen core, HSE06's shifts between gas molecules were set against all-electron ΔSCF in PySCF: O 1s was, on average over 15 shifts, 0.02 eV (1%) off. Each value is one atom's, in one small model, and atoms of one bonding differ by a few tenths of an eV in a glass. The core is frozen but for the hole."], "members": [{"member": "a vacancy of O (built at O302), 1.9 Å into the amorphous Al₂O₃ from the electrode's outer plane at interface 1: O178, 4.6 Å from the defect's centre, with bonds to four Al", "r²SCAN": 1.15, "LAK": 1.13, "PBEsol": 1.1}, {"member": "a vacancy of O (built at O302), 1.9 Å into the amorphous Al₂O₃ from the electrode's outer plane at interface 1: O233, 2.5 Å from the defect's centre, with bonds to two Al and one Ti", "r²SCAN": 0.53, "LAK": 0.56, "PBEsol": 0.47}, {"member": "a vacancy of O (built at O150), 3.9 Å into the amorphous Al₂O₃ from the electrode's outer plane at interface 1: O207, 2.7 Å from the defect's centre, with bonds to three Al", "r²SCAN": 0.76, "LAK": 0.79, "PBEsol": 0.68}, {"member": "a vacancy of O (built at O150), 3.9 Å into the amorphous Al₂O₃ from the electrode's outer plane at interface 1: O255, 2.3 Å from the defect's centre, with bonds to three Al and one Ti", "r²SCAN": 0.57, "LAK": 0.6, "PBEsol": 0.52}, {"member": "a vacancy of O (built at O200), 3.8 Å into the amorphous Al₂O₃ from the electrode's outer plane at interface 2: O188, 2.4 Å from the defect's centre, with bonds to three Al", "r²SCAN": 0.68, "LAK": 0.71, "PBEsol": 0.61}, {"member": "a vacancy of O (built at O311), 2.1 Å into the amorphous Al₂O₃ from the electrode's outer plane at interface 2: O167, 2.9 Å from the defect's centre, with bonds to four Al", "r²SCAN": 1.14, "LAK": 1.12, "PBEsol": 1.02}], "agreement": {"margin": 0.1, "all methods": {"on_each_member's_sign": {"agree": 6, "disagree": 0}, "on_each_pair's_order": {"agree": 11, "disagree": 0, "too_close_to_tell": 4}}, "LAK against r²SCAN": {"on_each_member's_sign": {"agree": 6, "disagree": 0}, "on_each_pair's_order": {"agree": 12, "disagree": 0, "too_close_to_tell": 3}, "mean_difference": 0.0133, "mean_absolute_difference_as_percent_of_the_mean_size": 3.3, "mean_absolute_difference_in_changes_between_members_as_percent_of_their_mean_size": 8.2}, "PBEsol against r²SCAN": {"on_each_member's_sign": {"agree": 6, "disagree": 0}, "on_each_pair's_order": {"agree": 11, "disagree": 0, "too_close_to_tell": 4}, "mean_difference": -0.0717, "mean_absolute_difference_as_percent_of_the_mean_size": 8.9, "mean_absolute_difference_in_changes_between_members_as_percent_of_their_mean_size": 9.2}}}, {"quantity": "the change that the defect makes in an atom's Ti 2p binding energy, in eV", "methods_and_checks": ["XPS binding energies by ΔSCF in VASP 6.6.1, with plane waves to 420 eV and PAW potentials, in the meta-GGA r²SCAN, the meta-GGA LAK and the GGA PBEsol, each self-consistent. A binding energy is the total energy with one core electron taken from one atom, less the ground state's, with the atoms held. The valence electrons relax about the hole. The hole is spherical and has no spin, and the other core electrons are frozen, so there are no multiplets, spin–orbit splittings, satellites or widths. The structures were relaxed beforehand in our DFT code's r²SCAN. The runs have the one k-point (¼, ¼, 0), 0.2 eV of Gaussian smearing and no spin. The electron goes to the Fermi level, so the cell stays neutral. The hole's periodic images are removed by this study's own model of a Gaussian charge between grounded plates, with the oxide's calculated optical permittivity. The metal's electrons screen the hole, partly on its own atom, whose gain is counted in the bands within about 1 eV of the Fermi level. Holes are made only in the metal and within about 5.5 Å of it, since in so small a cell a further one and its images can pull the oxide's conduction band down to the Fermi level. The defect has the lowest form that a search found near its site, from starts that were built by rule or proposed by learned potentials. It's named as it was built, and its bonds show what it became. Only a few of the added and near atoms have a hole. Most near ones were picked for a bond to an added atom or for the largest change of their potential in our DFT code, so they aren't typical. The Fermi level sets its charge. Its own images are removed by that model too, with the static permittivity and a charge that is fitted to the far atoms' levels. Each binding energy is calculated as a difference from the same line in a gas, and put on an absolute scale by the measured Ti 2p₃/₂ at 465.4 eV in TiCl₄ (as given in Kahk, Faraday Discuss., 236, 364, 2022). A shift uses no measured value. Against measurements, this study's HSE06 values (r²SCAN's at metals) were off on average by 0.32 eV (28.4%) in 55 shifts of atoms at interfaces or defects (with the right sign in 50 of the 51 of 0.3 eV or more), 0.33 eV (12.1%) in 16 shifts between layers (with the right sign in 16 of the 16 of 0.3 eV or more) and 0.42 eV (42% of a typical shift of 1 eV) in 38 lines counted from another element's or from a metal's Fermi level. Our marks are 25% with nine right signs in ten for each of the first two groups, and 0.5 eV for the third. By those, the first misses. Without GeO₂'s values, whose miss led us to change Ge's PAW file, the first group was 0.29 eV (26.6%) off, and the first misses. 49 more measured values have no calculated one. A measured peak's assignment to a bonding is itself often inferred, and some were measured on another shell, as Ga's and Ge's 3d. As a test of the frozen core, HSE06's shifts between gas molecules were set against all-electron ΔSCF in PySCF: Ti 2p was, in one shift, 0.29 eV (7%) too large. Each value is one atom's, in one small model, and atoms of one bonding differ by a few tenths of an eV in a glass. The core is frozen but for the hole."], "members": [{"member": "a vacancy of O (built at O302), 1.9 Å into the amorphous Al₂O₃ from the electrode's outer plane at interface 1: Ti117, 2.2 Å from the defect's centre, with bonds to five N", "r²SCAN": -0.57, "LAK": -0.6, "PBEsol": -0.51}, {"member": "a vacancy of O (built at O311), 2.1 Å into the amorphous Al₂O₃ from the electrode's outer plane at interface 2: Ti19, 2.3 Å from the defect's centre, with bonds to five N", "r²SCAN": -0.76, "LAK": -0.77, "PBEsol": -0.71}], "agreement": {"margin": 0.1, "all methods": {"on_each_member's_sign": {"agree": 2, "disagree": 0}, "on_each_pair's_order": {"agree": 1, "disagree": 0}}, "LAK against r²SCAN": {"on_each_member's_sign": {"agree": 2, "disagree": 0}, "on_each_pair's_order": {"agree": 1, "disagree": 0}, "mean_difference": -0.02, "mean_absolute_difference_as_percent_of_the_mean_size": 3.0, "mean_absolute_difference_in_changes_between_members_as_percent_of_their_mean_size": 10.5}, "PBEsol against r²SCAN": {"on_each_member's_sign": {"agree": 2, "disagree": 0}, "on_each_pair's_order": {"agree": 1, "disagree": 0}, "mean_difference": 0.055, "mean_absolute_difference_as_percent_of_the_mean_size": 8.3, "mean_absolute_difference_in_changes_between_members_as_percent_of_their_mean_size": 5.3}}}]}